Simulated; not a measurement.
{"formula": "PdP3O9", "space_group": "P-1", "property": "band gap", "method": {"name": "HSE06, without phonons or spin–orbit coupling", "program": "dft", "known_error": "In our one test on a magnet of a 4d or 5d metal HSE06's gap was about 2 eV wider than the measured one, and in 44 magnetic insulators of 3d metals it missed by 0.7 eV on average."}, "notes": ["The least direct gap is taken within one spin.", "Excitations within a partly filled d shell can absorb light far below this gap.", "Coordinates of k are in the reciprocal axes of the conventional cell.", "The remaining notes are on the crystal's structure and ground state.", "r²SCAN can choose the wrong magnetic order, or give one to a crystal that really has none."], "caution": "The crystal's structure or ground state is in some doubt; see the notes after the results.", "values": {"band_gap_eV": 2.59, "gap_type": "indirect", "valence_top_at": "zone-boundary point k = (0.5, −0.5, 0.5)", "conduction_bottom_at": "Γ", "least_direct_gap_eV": 2.65, "least_direct_gap_at": "zone-boundary point k = (0, 0.5, −0.5)", "sizes_of_the_largest_moments_within_atomic_spheres_μB": {"Pd": 0.63}}, "structure": {"cell": {"a": 5.101, "b": 6.981, "c": 10.373, "alpha": 100.08, "beta": 92.05, "gamma": 91.64}, "sites": [["Pd", "1a", 0, 0, 0], ["Pd", "1g", 0, 0.5, 0.5], ["P", "2i", 0.2518, 0.3091, 0.2321], ["P", "2i", 0.4563, 0.0499, 0.8212], ["P", "2i", 0.4811, 0.33, 0.637], ["O", "2i", 0.1022, 0.2686, 0.1024], ["O", "2i", 0.1035, 0.2916, 0.3525], ["O", "2i", 0.1659, 0.0711, 0.842], ["O", "2i", 0.1902, 0.3652, 0.6297], ["O", "2i", 0.3566, 0.865, 0.0696], ["O", "2i", 0.365, 0.6779, 0.4821], ["O", "2i", 0.3872, 0.5176, 0.2419], ["O", "2i", 0.4895, 0.8672, 0.3092], ["O", "2i", 0.4984, 0.1746, 0.2295]], "relaxed_in": "r²SCAN", "starting_structure": "a guess, made by putting other elements into another crystal's structure, and relaxing or resizing it with learned potentials"}, "ground_state": {"method": "r²SCAN", "program": "dft", "energy_above_hull_meV_per_atom": 0, "band_gap_eV": 1.09, "magnetic_order": "ferromagnetic", "kind_of_order_is_decided_in_this_method": false}, "notes_on_the_results": {"notes": ["Both edges belong to the majority spin.", "The remaining notes are on the crystal's structure and ground state.", "The magnetic order is undecided, since the lowest states are too close to rank with confidence."]}, "run_times": {"this_property": ["HSE06 single point with band energies (26 atoms, 24 k-points, bands at 7 k-points, spin-polarised): 76 s on 16 vCPUs (AMD EPYC)."]}}